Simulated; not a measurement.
{"formula": "AgICl5", "space_group": "P-1", "property": "magnetic ground state among collinear orders", "method": {"name": "r²SCAN+rVV10", "program": "dft", "known_error": "On insulators without a U in our tests, it told rightly whether a magnet has a net moment or is an antiferromagnet in 124 of 135, missed measured ordered moments by 0.4 μB on average, and gave an order to 9 of 22 that really have none. Its competing phases and elements may have used any of our builds. Put on one zero, their energies agreed within 0.13 meV per atom in nine of ten, but about one magnetic run in fifty ended in another state."}, "notes": ["The moments are spins alone, and a site's is that within a sphere whose radius is about 0.4 of its atom's shortest bond.", "A label such as Ag1 counts that element's sites, in the structure's order.", "The values with spin–orbit coupling rest on a further run, with no atom moved and the spins started along c. All the others leave it out."], "caution": "Some of these results are doubtful; see the notes after them.", "values": {"magnetic_order": "ferrimagnetic", "kind_of_order_is_decided_in_this_method": true, "net_moment_μB_per_formula_unit": 0.0, "site_moments_μB": {"Ag1": 0.23, "Ag2": -0.24, "Cl4": -0.08, "Cl5": 0.08}, "with_spin_orbit": {"sizes_of_spin_moments_μB": {"Ag": 0.21}}, "without_it_on_the_same_k_points": {"sizes_of_spin_moments_μB": {"Ag": 0.21}}, "list_of_orders": [{"order": "spins opposed in all of the Ag1–Ag2 pairs at 4.51 Å, all at 6.82 Å and none at 7.06 Å", "energy_meV_per_magnetic_atom": -0.1}, {"order": "spins opposed in all of the Ag1–Ag2 pairs at 4.51 Å, none at 6.82 Å and all at 7.06 Å", "energy_meV_per_magnetic_atom": 0.0}, {"order": "the ground state's order (spins opposed in all of the Ag1–Ag2 pairs at 4.51 Å, all at 6.82 Å and all at 7.06 Å)", "energy_meV_per_magnetic_atom": 0}, {"order": "spins opposed in all of the Ag1–Ag2 pairs at 4.51 Å, none at 6.82 Å and none at 7.06 Å", "energy_meV_per_magnetic_atom": 0.0}]}, "structure": {"cell": {"a": 7.455, "b": 8.23, "c": 8.119, "alpha": 66.92, "beta": 82.19, "gamma": 106.83}, "sites": [["Ag", "1a", 0, 0, 0], ["Ag", "1g", 0, 0.5, 0.5], ["I", "2i", 0.2757, 0.5485, 0.875], ["Cl", "2i", 0.0365, 0.8265, 0.3039], ["Cl", "2i", 0.2082, 0.4347, 0.2162], ["Cl", "2i", 0.2553, 0.8534, 0.8191], ["Cl", "2i", 0.3363, 0.6407, 0.5237], ["Cl", "2i", 0.3259, 0.2286, 0.9253]], "relaxed_in": "r²SCAN+rVV10", "starting_structure": "a calculated one from the Alexandria database"}, "ground_state": {"method": "r²SCAN+rVV10", "program": "dft", "energy_above_hull_meV_per_atom": 40}, "notes_on_the_results": {"notes": ["By their coarse meshes of k-points, the list's energies can be several meV off.", "The crystal's relaxation moved far from the starting structure.", "Spins are opposed in all of the Ag1–Ag2 pairs at 4.51 Å.", "This is the lowest state found from 16 collinear starts. The list's distances and energies, per Ag, are from rougher runs with fewer k-points, on the structure relaxed from parallel spins. The differences below zero are too small for those runs to tell, and the lowest had no final run. Some spins of a parallel start turned over by themselves, so there is no relaxed parallel state to compare with. The list leaves out the state without moments, which lies at +7.2.", "In r²SCAN+rVV10, a gap as narrow as this crystal's is often half the real one, or less."]}}